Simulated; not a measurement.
{"film": "amorphous In–Ga–Zn oxide (In:Ga:Zn = 1:4:1)", "defect": "one added H", "method": "Plane-wave PAW DFT in VASP 6.6.1, with the potentials In_d, Ga_d_GW, Zn, O and H, at 450 eV, in a periodic amorphous cell of about 72 metal atoms, made self-consistent at the one k-point (¼, ¼, ¼). Each run begins with a rough one in PBEsol, which in a charged cell gives a BRMIX warning, as it starts from neutral atoms. Every run is a single point at a structure that r²SCAN relaxed in our DFT code, in a cell that a learned potential had quenched. A defect's structure is a minimum from a search about one site. It needn't be the lowest there, nor its charge the stable one. The cell has one defect for about 100 O, and a uniform background cancels any charge. Its O are matched to the perfect film's by the least movement, which also names any vacant site, and a distance from the defect is from the nearest of that site and its H. r²SCAN and LAK are meta-GGAs, and HSE06 is a screened hybrid. A shift is a core electron's binding energy, as XPS sees it, less its element's mean in the perfect cell. An initial-state shift has no hole, and is that of the depth of r²SCAN's 1s level, for the metals too. A shift with the hole comes from the cost in total energy of taking an electron from one atom's O 1s, In 3d, Ga 2p or Zn 2p shell and out of the cell, while the valence electrons relax, without spin, and the atoms and the other core electrons are held. That cost less the 1s level's depth is set against its mean over eight O, or two atoms of that metal, drawn at random from the perfect cell, and the difference is added to the initial-state shift. A defect's cell is aligned with the perfect one on the levels of the half of the atoms that lie furthest from the defect. The atoms described are any hydroxyl's O, the nearest metal to any H on metal and, where electrons are trapped, the nearby metal or pair of metals whose spheres gain most s electrons in r²SCAN. Beside an H, those must also match the metals that hold the electrons in our DFT code. If that leaves no O or no metal, the most changed one is added, which is that within 4 Å whose 1s level the defect moves most, up or down. In, Ga and Zn count as bonded to O within 2.65, 2.35 and 2.5 Å, and to H within 2.45, 2.2 and 2.25, and H to O within 1.3.", "film's_making": "The film is modelled by 8 cubic, periodic and stoichiometric cells of 174 atoms, with no surface and no hydrogen of their own. A learned potential cooled each from a melt, at 10 K/ps from 1,900 to 700 K, at no pressure. r²SCAN relaxed the cells to zero pressure, though a cube keeps a shear stress of about 1 GPa, and aged them: it put a vacancy (neutral, and +2) or a proton at each O, or a hydride beside each metal atom, relaxed, undid that and relaxed again, and kept any form that was over 0.04 eV lower with no O–O or metal–metal bond. A wider search can still find lower ones. A sputtered or ALD film isn't made so, and its structure may differ.", "known_errors": "An initial-state shift can have the wrong sign beside a defect: in our first 450 or so defects, r²SCAN's hole added 0.4 to 1.0 eV at a hydroxyl, and took 0.3 to 1.0 eV from a metal with trapped electrons, 0.2 ± 0.1 from a hydride's metal and 0.1 ± 0.2 from an O beside a vacancy. Beside a charged defect that was alone, with no free carriers, the shifts would be roughly 0.2 eV higher for each positive charge and lower for each negative one, which can be 100% of them, and that isn't added. The few drawn atoms leave the zero of the shifts with a hole unsure by about 0.04 eV, or 8% of a shift of 0.5 eV. In five defects' cells, a cutoff of 600 eV or four k-points moved r²SCAN's shifts by at most 0.01 eV, or 2% of their mean size. Between gases, such shifts were within about 5% of those of PySCF with all electrons, though each metal had only two or three gases. No larger cell was tried, and no second code has repeated a film.", "lab_check": "Against hydroxyls' measured O 1s shifts in eight crystalline hydroxides and oxyhydroxides, r²SCAN's were 14% (0.16 eV) off on average, mostly too small, which passes our bar of 25%. LAK's and HSE06's were 12% off. In amorphous InGaZnO₄, ZnGa₂O₄ and ZnAl₂O₄, seven separations of O 1s from a metal's line, less the same in that metal's own oxide, were 92% (0.23 eV) off in r²SCAN, which misses that bar, though the sources themselves scatter by 0.1 to 0.3 eV. The shifts of metal–metal bonds in GaSe and InSe had the right sign and were 33% too small, but are too few for a test. No shift at a vacancy or a hydride was checked.", "series": "XPS shifts: added H atoms in amorphous In–Ga–Zn oxide (In:Ga:Zn = 1:4:1)", "cell": {"name": "cell 5, site 133", "atoms_with_no_defect": "In12 Ga48 Zn12 O102", "side_Å": 12.86, "film's_density_g/cm³": 5.53}, "charge": "−1", "hydrogen_is": "a hydroxyl", "atoms_within_4_Å_of_the_defect_or_described_below,_by_their_numbers_in_this_cell,_xyz_in_Å": "H 174: 0.00 0.00 0.00; O 122: 0.36 0.82 0.41; O 135: -0.76 -1.34 -0.95; Ga 29: -0.06 1.08 2.25; Ga 12: 0.52 2.35 -0.84; O 100: -2.43 -0.02 1.18; O 166: 1.45 -2.28 0.26; Ga 56: -2.52 -0.94 -0.42; O 106: 1.63 -0.46 -2.33; Ga 48: -0.38 -2.84 0.31; Zn 60: 1.54 -1.40 2.01; In 11: -0.38 -0.37 -2.86; O 160: -0.12 -0.61 2.91; O 83: -2.63 0.82 -1.15; O 93: -0.11 1.76 -2.66; O 82: -1.19 2.98 -0.20; Ga 18: -2.61 1.83 0.48; Ga 14: 2.00 -2.04 -1.53; O 172: 3.42 0.04 -0.16; O 133: 2.33 0.31 2.52; O 78: -1.66 2.17 2.19; In 1: 2.81 1.23 -1.82; O 141: -2.31 -2.86 0.52; O 91: 1.20 3.52 0.44", "about_this_form": ["Its H is bonded as at charge +1, and metals nearby trap the two further electrons. Except in Ga-rich films with no In, such forms nearly always lie over their site's form at +1 in HSE06, even with the Fermi level at the conduction edge.", "The film doesn't go back once this defect is undone, so its changes include a lasting rearrangement."], "atoms": [{"line": "O 1s of atom 122", "is": "a hydroxyl's O", "neighbours_(and_how_many_O_each_metal_has)": "Ga at 1.91 Å (4 O), Ga at 1.98 Å (4 O); H at 0.988 Å", "from_the_defect_Å": 0.99, "in_the_perfect_film": "Ga at 1.86 Å (4 O), Ga at 1.88 Å (5 O), Zn at 1.89 Å (5 O)", "moved_from_there_Å": 0.07, "initial-state_shift_in_r²SCAN_eV": 0.54, "of_which_the_change_from_the_perfect_film_eV": 0.63, "shift_with_the_hole_eV": {"r²SCAN": 1.12, "LAK": 1.25, "HSE06": 1.11}}, {"line": "In 3d of atom 1", "is": "a metal with a share of the trapped electrons", "neighbours": "O at 2.12, 2.14 and 2.15 Å; nearest metal Ga at 2.72 Å", "from_the_defect_Å": 3.57, "in_the_perfect_film": "O at 2.08, 2.08, 2.14, 2.27 and 2.27 Å; nearest metal Ga at 2.97 Å", "moved_from_there_Å": 0.46, "s_electrons_gained_in_r²SCAN": 0.24, "initial-state_shift_in_r²SCAN_eV": -0.29, "of_which_the_change_from_the_perfect_film_eV": -0.81, "shift_with_the_hole_eV": {"r²SCAN": -0.87, "LAK": -0.89, "HSE06": -0.9}}], "other_atoms_within_4_Å": {"columns": "the atom (and its neighbours), its distance from the defect in Å, its initial-state shift in r²SCAN, and the change in that from the perfect film, in eV", "rows": ["O 135 (InGa2) 1.81 -0.28 0.07", "Ga 29 (4 O, was 5 O) 2.50 0.07 0.10", "Ga 12 (4 O) 2.55 0.10 -0.22", "O 100 (Ga3) 2.70 -0.62 -0.26", "O 166 (Ga2Zn, was Ga2Zn2) 2.71 -0.10 -0.63", "Ga 56 (5 O) 2.72 -0.64 -0.18", "O 106 (In2Ga, was In2GaZn) 2.88 -0.85 -0.68", "Ga 48 (5 O) 2.88 -0.06 -0.09", "Zn 60 (4 O, was 5 O) 2.89 0.29 -0.01", "In 11 (5 O) 2.91 -0.19 -0.24", "O 160 (Ga2Zn, was Ga3) 2.97 -0.19 -0.05", "O 83 (InGa2) 2.99 -0.75 -0.44", "O 93 (InGa2) 3.19 -0.04 -0.41", "O 82 (InGa3) 3.22 -0.21 -0.71", "Ga 18 (5 O) 3.22 -0.46 -0.42", "Ga 14 (4 O) 3.24 -0.20 -0.45", "O 172 (InGa2, was InGa2Zn) 3.42 -0.48 -0.59", "O 133 (Ga2Zn, was Ga3Zn) 3.45 0.03 0.12", "O 78 (InGa3) 3.50 -0.15 -0.13", "O 141 (InGa3) 3.72 -0.13 0.10", "O 91 (In2Ga) 3.74 -0.82 -1.22"]}, "initial-state_shifts_in_r²SCAN_of_the_cell's_101_O_other_than_a_hydroxyl's": {"mean_change_from_the_perfect_film_of_the_13_within_4_Å_eV": -0.37, "greatest_eV": {"here": 0.98, "at_the_same_sites_in_the_perfect_film": 1.21}, "number_over_+0.8_eV": {"here": 1, "at_the_same_sites_in_the_perfect_film": 3}}, "rough_addition_to_the_shifts_beside_the_defect_if_it_were_alone,_with_no_background_or_free_carriers,_as_a_point_charge_in_the_film's_calculated_static_permittivity_eV": -0.22, "mean_seconds_for_one_hole_on_16_vCPUs,_with_the_last_two_starting_from_r²SCAN's_orbitals": {"the start in PBEsol": 270, "r²SCAN": 460, "LAK": 456, "HSE06": 2905}, "run_times": ["r²SCAN ground state, with core levels and field gradients, in VASP, 2 runs (174 to 175 atoms): 490 to 650 s each on 16 vCPUs (Intel Xeon).", "single points with a core hole in r²SCAN, then LAK, then HSE06, in VASP, 2 runs (175 atoms): 3,408 to 4,779 s each on 16 vCPUs (AMD EPYC).", "LAK ground state, with core levels and field gradients, in VASP (175 atoms): 816 s on 16 vCPUs (AMD EPYC).", "HSE06 ground state, with core levels and field gradients, in VASP (175 atoms): 2,626 s on 16 vCPUs (Intel Xeon)."]}